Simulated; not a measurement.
{"formula": "MnCo2AuN", "space_group": "P4/mmm", "property": "magnetic moments under pressure", "method": {"name": "r²SCAN, from cells of slightly less and more volume with the shape and atoms relaxed, at 0 K", "program": "dft", "known_error": "In our tests of r²SCAN on three strongly magnetic metals, the net moment's fall with pressure was within 12% of the measured one in two of them, but three times too small in YFe₂, and in 29 crystals whose d ln m/d ln V was 1 or more, another meta-GGA found no magnetic order in half, and typically differed by a factor of two in the rest."}, "notes": ["The values leave out spin–orbit coupling.", "The remaining notes are on the crystal's structure and ground state.", "r²SCAN can give a metal moments that are too large, or that the real one lacks, and can choose the wrong order.", "r²SCAN puts the magnetic metals Cr, Fe and Co too low in energy beside many of their compounds, so this crystal's energy above the hull may be too high."], "structure": {"cell": {"a": 3.838, "c": 3.963}, "sites": [["Mn", "1a", 0, 0, 0], ["Co", "2e", 0, 0.5, 0.5], ["Au", "1c", 0.5, 0.5, 0], ["N", "1b", 0, 0, 0.5]], "relaxed_in": "r²SCAN", "starting_structure": "a calculated one from the Alexandria database"}, "values": {"log_moment_slope_with_log_volume": 0.66, "hydrostatic_bulk_modulus_GPa": 186}, "ground_state": {"method": "r²SCAN", "program": "dft", "energy_above_hull_meV_per_atom": 43, "magnetic_order": "ferromagnetic"}, "notes_on_the_results": {"notes": ["With 2% less and more volume (steps of 0.02 in ln V), and the shape and atoms relaxed, in the same magnetic order, the pressure changes by +3.92 and −3.52 GPa, which is a bulk modulus of 186 GPa. Each 1% of volume changes a by 0.31% and c by 0.38%.", "The integral of the spin density's size, which is 1.52 μB per atom, changes by −1.31% when squeezed and by +1.33% when stretched, so d ln m/d ln V is 0.66. The net moment changes by −0.079 and +0.083 μB per formula unit."]}, "run_times": {"this_property": ["r²SCAN relaxation in a fixed cell, 7 runs (5 atoms, 1,458 k-points, spin-polarised, 1 step): 5 to 12 s each on 16 vCPUs, summing to 66 s."]}}